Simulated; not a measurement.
{"formula": "CuZn3O(PO4)2", "space_group": "C2/m", "property": "band gap", "method": {"name": "HSE06, without phonons or spin–orbit coupling", "program": "dft", "known_error": "In our tests on nine magnetic oxides of copper, HSE06's gap was always wider than the measured one, by 1.4 eV on average."}, "notes": ["Whether the gap is direct is judged in the zone of the magnetic cell, which is twice as large as the crystal's primitive cell and folds its bands.", "Excitations within a partly filled d shell can absorb light far below this gap.", "The remaining notes are on the crystal's structure and ground state.", "r²SCAN can choose the wrong magnetic order, or give one to a crystal that really has none."], "structure": {"cell": {"a": 9.785, "b": 7.999, "c": 9.714, "beta": 119.28}, "sites": [["Cu", "4g", 0, 0.1893, 0], ["Zn", "4i", 0.1529, 0, 0.6111], ["Zn", "8j", 0.0115, 0.3044, 0.3317], ["P", "4i", 0.2415, 0, 0.3576], ["P", "4i", 0.2981, 0, 0.9989], ["O", "4h", 0, 0.179, 0.5], ["O", "4i", 0.1416, 0, 0.0055], ["O", "4i", 0.2666, 0, 0.8307], ["O", "4i", 0.3118, 0, 0.5431], ["O", "4i", 0.3821, 0, 0.3289], ["O", "8j", 0.1022, 0.3426, 0.9159], ["O", "8j", 0.1477, 0.1594, 0.2891]], "relaxed_in": "r²SCAN", "starting_structure": "a calculated one from the Materials Project"}, "values": {"band_gap_eV": 3.5, "gap_type": "indirect", "least_direct_gap_eV": 3.56, "sizes_of_the_largest_moments_within_atomic_spheres_μB": {"Cu": 0.8}}, "ground_state": {"method": "r²SCAN", "program": "dft", "energy_above_hull_meV_per_atom": 36, "band_gap_eV": 1.22, "magnetic_order": "antiferromagnetic"}, "run_times": {"this_property": ["HSE06 single point with band energies (60 atoms, 12 k-points, bands at 4 k-points, spin-polarised): 90 s on 32 vCPUs (AMD EPYC)."]}}